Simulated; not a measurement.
{"formula": "Nb2PtAu2", "space_group": "Immm", "property": "plasma frequency and Fermi velocity", "method": {"name": "r²SCAN", "program": "The DFT code and BoltzTraP2 26.3.1", "known_error": "In our tests on 28 metals, its plasma frequencies missed the measured ones by 13% in the median and were mostly too high, most of all in the magnets Fe and FeSn, at 1.7 and 2.6 times the measured."}, "notes": ["BoltzTraP2 interpolated the bands from 1104 irreducible k-points. The sums over the Fermi surface are at 300 K, without spin–orbit coupling. The plasma frequency is Drude's, unscreened. All electrons are taken to have one mean free path λ, which isn't calculated. Correlations that make electrons heavier are left out."], "values": {"plasma_frequency_eV": 4.28, "rms_fermi_velocity_1e5_m_per_s": 4.07, "resistivity_times_mean_free_path_1e-16_ohm_m2": 12.9, "lowest_plasma_frequency_eV": 2.78, "highest_plasma_frequency_eV": 5.73, "resistivity_times_mean_free_path_along_best_axis_1e-16_ohm_m2": 7.45, "resistivity_times_mean_free_path_along_worst_axis_1e-16_ohm_m2": 22.0}, "structure": {"cell": {"a": 2.863, "b": 4.11, "c": 14.339}, "sites": [["Nb", "4i", 0, 0, 0.4037], ["Pt", "2a", 0, 0, 0], ["Au", "4i", 0, 0, 0.1987]], "relaxed_in": "r²SCAN", "starting_structure": "a calculated one from the Alexandria database"}, "ground_state": {"method": "r²SCAN", "program": "dft", "energy_above_hull_meV_per_atom": 38, "magnetic_order": "none"}, "notes_on_the_results": {"notes": ["The plasma frequency is 5.73 eV along a, 3.79 along b and 2.78 along c, with a root mean square of 4.28. On their own k-mesh, these sums have 0.71 states per eV and atom at the Fermi level.", "The resistivity times λ is 7.45 × 10⁻¹⁶ Ω m² along a, 19.1 along b and 22.0 along c, with a harmonic mean of 12.9."]}, "run_times": {"this_property": ["r²SCAN single point with band energies, 4 runs (5 atoms, 560 k-points): from 19 s (bands at 166 k-points) to 27 s (bands at 410 k-points) on 4 vCPUs (AMD EPYC), summing to 93 s.", "r²SCAN single point with band energies (5 atoms, 560 k-points, bands at 1,104 k-points): 12 s on 16 vCPUs (AMD EPYC).", "BoltzTraP2, band interpolation and Boltzmann transport, 3 runs (5 atoms, 5 bands): from 5 s (166 irreducible k-points) to 10 s (1,104 irreducible k-points) on 4 vCPUs (AMD EPYC), summing to 21 s.", "Together these used 11 vCPU-minutes."]}}